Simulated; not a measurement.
{"formula": "KBaLaBr6", "space_group": "P-31c", "property": "Bader charges", "method": {"name": "r²SCAN+rVV10, with Bader's analysis of the density", "program": "our DFT code", "known_error": "In our tests on over 100 crystals, our DFT code's and VASP's mean charges of an element differed by 0.01 e in the median, and by about 0.3 e at most, in perchlorates, where our DFT code's match a calculation with all the electrons."}, "notes": ["A Bader charge is not an oxidation state: in a salt it's usually smaller, and in an alloy it also counts how the atoms share the space.", "Our own script averages the atoms' charges, and gives any maximum of the density on a bond between two like atoms of a non-metal or metalloid to those atoms.", "The remaining notes are on the crystal's structure and ground state.", "The gap of a halide in r²SCAN+rVV10 is typically 25 to 35% too narrow, by our tests."], "structure": {"cell": {"a": 7.941, "c": 13.201}, "sites": [["K", "2c", "1/3", "2/3", 0.25], ["Ba", "2b", 0, 0, 0], ["La", "2d", "2/3", "1/3", 0.25], ["Br", "12i", 0.0273, 0.3609, 0.6243]], "relaxed_in": "r²SCAN+rVV10", "starting_structure": "a calculated one from the Alexandria database"}, "values": {"mean_charges_e": {"K": 0.84, "Ba": 1.6, "La": 2.03, "Br": -0.75}, "mean_basin_volumes_Å3": {"K": 21.6, "Ba": 29.2, "La": 21.7, "Br": 46.1}}, "ground_state": {"method": "r²SCAN+rVV10", "program": "our DFT code", "energy_above_hull_meV_per_atom": 108, "magnetic_order": "none"}, "notes_on_the_results": {"notes": ["The basins leave out 3% of the cell, where the density is under 0.001 electrons per bohr³."]}, "run_times": {"this_property": ["Our DFT code, r²SCAN+rVV10 single point with Bader charges (18 atoms, 75 k-points): 17 s on 16 vCPUs (Intel Xeon)."]}}